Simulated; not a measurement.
{"material": "amorphous Ti₀.₆Hf₀.₄O₂ on 4H-SiC", "family": "amorphous insulators on GaN and silicon carbide", "design": {"channel": "4H-SiC", "host": "Ti", "guest": "Hf", "share": 0.4, "nitrogen": 0}, "what": "one periodic stack of amorphous Ti₀.₆Hf₀.₄O₂ and 4H-SiC(0001), with two interfaces", "formula": "Hf13Ti19C120H24O76Si120", "method": "Quenched from the melt with the learned potential PET-MAD, and partly relaxed in r²SCAN with the channel's inner planes held. The barriers use this stack's line-up, HSE06 edges for the channel, and dielectric-dependent PBE0 edges for the vibrating glass. The channel is two mirrored halves, whose backs are capped with hydrogen and face each other across a gap.", "check_against_measurements": {"summary": "Barriers for holes were compared with 18 photoemission values from three groups, mostly of simple oxides on GaN. A change of insulator within one group's values was 0.63 eV off, against 1.03 eV for predicting no change, but among the metal oxides alone it was hardly better than predicting no change. Barriers for electrons failed the same check (1.6 eV off, no better than no change), and oxynitrides, the interface's own dipole and the other properties are unchecked.", "properties": {"barrier for holes": {"bar": "missed, with an error in a change of 0.63 eV, where 0.5 was allowed and predicting no change gives 1.03", "least_change_taken_as_resolved": "0.65 eV"}}, "failed": {"barrier for electrons": "an error in a change of 1.63 eV, against a bar of 0.50 and 1.60 for predicting no change"}}, "known_limit": "Against 12 measured cases on GaN and SiC, ten of this method's conduction edges were within about 0.8 eV, as often high as low. MgO's was about 3 eV too low, and that of an oxide of Al and Ti 1.5 eV too high. So a change in the barrier for electrons between insulators was no better than predicting none.", "caveats": ["By our own rule, a cell is partly crystallised if its cations' strongest Bragg peak is over half a perfect crystal's. Glassy ones have 0.15 to 0.4 of it, and some lie between.", "The hybrid's gaps of these glasses can miss those of real films by about 2 eV either way. Silica's is 9.9 eV against a measured 8.9 (Afanas'ev and Stesmans, 2000), and MgO's barriers on GaN are 2.3 eV for holes and 0.1 for electrons, against a measured 1.2 and 2.8 (Supardan and colleagues, 2019)."], "quench_ps": 13.8, "partly_crystallised": false, "strongest_bragg_peak_of_the_cations": 0.363, "barriers_ev": {"electrons": 0.346, "holes": 1.432}, "r2scan_gap_at_one_k_point_ev": 1.944, "largest_force_left_ev_angstrom": 0.11, "structure_from_learned_potential": {"lattice_angstrom": [[9.228, 5.328, 0.0], [-9.228, 5.328, 0.0], [0.0, 0.0, 44.412]], "sites_fractional": [["Si", 0.9977, 0.5009, 0.6183], ["Si", 0.1647, 0.8378, 0.6178], ["Si", 0.9947, 0.001, 0.6169], ["Si", 0.1626, 0.3355, 0.6155], ["Si", 0.3321, 0.6678, 0.6194], ["Si", 0.3339, 0.1689, 0.6148], ["Si", 0.494, 0.4962, 0.6175], ["Si", 0.6649, 0.836, 0.6167], ["Si", 0.4933, 0.0032, 0.6187], ["Si", 0.6654, 0.3409, 0.6176], ["Si", 0.8324, 0.6696, 0.6166], ["Si", 0.8277, 0.1658, 0.6164], ["C", 0.1651, 0.6689, 0.6048], ["C", 0.3292, 0.0001, 0.6022], ["C", 0.1642, 0.168, 0.6029], ["C", 0.3314, 0.5022, 0.6032], ["C", 0.4968, 0.8362, 0.6044], ["C", 0.4988, 0.3354, 0.6017], ["C", 0.6625, 0.6653, 0.6035], ["C", 0.8304, 0.0019, 0.6019], ["C", 0.6619, 0.1694, 0.6041], ["C", 0.8345, 0.5039, 0.603], ["C", 0.9984, 0.8353, 0.6028], ["C", 0.9959, 0.3348, 0.6027], ["Si", 0.1664, 0.6671, 0.5612], ["Si", 0.3326, 0.9995, 0.5602], ["Si", 0.166, 0.1667, 0.5602], ["Si", 0.3334, 0.5009, 0.5606], ["Si", 0.4991, 0.8339, 0.5612], ["Si", 0.5002, 0.3339, 0.5599], ["Si", 0.6657, 0.666, 0.5607], ["Si", 0.8329, 0.0003, 0.5601], ["Si", 0.6653, 0.1669, 0.561], ["Si", 0.8338, 0.5007, 0.5605], ["Si", 0.9999, 0.8335, 0.5604], ["Si", 0.9991, 0.3338, 0.5603], ["C", 0.1667, 0.5, 0.5463], ["C", 0.3333, 0.8333, 0.5463], ["C", 0.1667, 1.0, 0.5463], ["C", 0.3333, 0.3333, 0.5463], ["C", 0.5, 0.6667, 0.5463], ["C", 0.5, 0.1667, 0.5463], ["C", 0.6667, 0.5, 0.5463], ["C", 0.8333, 0.8333, 0.5463], ["C", 0.6667, 1.0, 0.5463], ["C", 0.8333, 0.3333, 0.5463], ["C", 0.0, 0.6667, 0.5463], ["C", 0.0, 0.1667, 0.5463], ["Si", 0.1667, 0.5, 0.5037], ["Si", 0.3333, 0.8333, 0.5037], ["Si", 0.1667, 1.0, 0.5037], ["Si", 0.3333, 0.3333, 0.5037], ["Si", 0.5, 0.6667, 0.5037], ["Si", 0.5, 0.1667, 0.5037], ["Si", 0.6667, 0.5, 0.5037], ["Si", 0.8333, 0.8333, 0.5037], ["Si", 0.6667, 1.0, 0.5037], ["Si", 0.8333, 0.3333, 0.5037], ["Si", 0.0, 0.6667, 0.5037], ["Si", 0.0, 0.1667, 0.5037], ["C", 0.1667, 0.6667, 0.4895], ["C", 0.3333, 0.0, 0.4895], ["C", 0.1667, 0.1667, 0.4895], ["C", 0.3333, 0.5, 0.4895], ["C", 0.5, 0.8333, 0.4895], ["C", 0.5, 0.3333, 0.4895], ["C", 0.6667, 0.6667, 0.4895], ["C", 0.8333, 0.0, 0.4895], ["C", 0.6667, 0.1667, 0.4895], ["C", 0.8333, 0.5, 0.4895], ["C", 0.0, 0.8333, 0.4895], ["C", 0.0, 0.3333, 0.4895], ["Si", 0.1667, 0.6667, 0.447], ["Si", 0.3333, 0.0, 0.447], ["Si", 0.1667, 0.1667, 0.447], ["Si", 0.3333, 0.5, 0.447], ["Si", 0.5, 0.8333, 0.447], ["Si", 0.5, 0.3333, 0.447], ["Si", 0.6667, 0.6667, 0.447], ["Si", 0.8333, 0.0, 0.447], ["Si", 0.6667, 0.1667, 0.447], ["Si", 0.8333, 0.5, 0.447], ["Si", 0.0, 0.8333, 0.447], ["Si", 0.0, 0.3333, 0.447], ["C", 1.0, 0.5, 0.4329], ["C", 0.1667, 0.8333, 0.4329], ["C", 0.0, 0.0, 0.4329], ["C", 0.1667, 0.3333, 0.4329], ["C", 0.3333, 0.6667, 0.4329], ["C", 0.3333, 0.1667, 0.4329], ["C", 0.5, 0.5, 0.4329], ["C", 0.6667, 0.8333, 0.4329], ["C", 0.5, 1.0, 0.4329], ["C", 0.6667, 0.3333, 0.4329], ["C", 0.8333, 0.6667, 0.4329], ["C", 0.8333, 0.1667, 0.4329], ["Si", 1.0, 0.5, 0.3903], ["Si", 0.1667, 0.8333, 0.3903], ["Si", 0.0, 0.0, 0.3903], ["Si", 0.1667, 0.3333, 0.3903], ["Si", 0.3333, 0.6667, 0.3903], ["Si", 0.3333, 0.1667, 0.3903], ["Si", 0.5, 0.5, 0.3903], ["Si", 0.6667, 0.8333, 0.3903], ["Si", 0.5, 1.0, 0.3903], ["Si", 0.6667, 0.3333, 0.3903], ["Si", 0.8333, 0.6667, 0.3903], ["Si", 0.8333, 0.1667, 0.3903], ["C", 0.1667, 0.6667, 0.3761], ["C", 0.3333, 0.0, 0.3761], ["C", 0.1667, 0.1667, 0.3761], ["C", 0.3333, 0.5, 0.3761], ["C", 0.5, 0.8333, 0.3761], ["C", 0.5, 0.3333, 0.3761], ["C", 0.6667, 0.6667, 0.3761], ["C", 0.8333, 0.0, 0.3761], ["C", 0.6667, 0.1667, 0.3761], ["C", 0.8333, 0.5, 0.3761], ["C", 0.0, 0.8333, 0.3761], ["C", 0.0, 0.3333, 0.3761], ["H", 0.1667, 0.6667, 0.352], ["H", 0.3333, 0.0, 0.352], ["H", 0.1667, 0.1667, 0.352], ["H", 0.3333, 0.5, 0.352], ["H", 0.5, 0.8333, 0.352], ["H", 0.5, 0.3333, 0.352], ["H", 0.6667, 0.6667, 0.352], ["H", 0.8333, 0.0, 0.352], ["H", 0.6667, 0.1667, 0.352], ["H", 0.8333, 0.5, 0.352], ["H", 0.0, 0.8333, 0.352], ["H", 0.0, 0.3333, 0.352], ["Si", 0.0019, 0.5117, 0.9991], ["Si", 0.1725, 0.8382, 0.0022], ["Si", 0.0065, 0.0011, 0.9986], ["Si", 0.1715, 0.341, 0.9988], ["Si", 0.3321, 0.6704, 0.0002], ["Si", 0.3345, 0.1673, 0.9988], ["Si", 0.4975, 0.4997, 0.9996], ["Si", 0.6611, 0.828, 0.9996], ["Si", 0.5026, 0.9972, 0.9992], ["Si", 0.6648, 0.3355, 0.9994], ["Si", 0.8303, 0.6687, 0.9992], ["Si", 0.8341, 0.1687, 0.007], ["C", 0.1677, 0.6697, 0.0154], ["C", 0.3394, 0.0051, 0.0144], ["C", 0.1681, 0.1704, 0.013], ["C", 0.3341, 0.5042, 0.0143], ["C", 0.4999, 0.8332, 0.0149], ["C", 0.4982, 0.3335, 0.0139], ["C", 0.6645, 0.666, 0.0147], ["C", 0.8349, 0.9997, 0.0119], ["C", 0.6669, 0.1681, 0.0138], ["C", 0.8321, 0.5016, 0.0134], ["C", 0.001, 0.8344, 0.014], ["C", 0.0009, 0.3387, 0.0125], ["Si", 0.1669, 0.6673, 0.0572], ["Si", 0.3347, 0.0012, 0.0567], ["Si", 0.1677, 0.1675, 0.056], ["Si", 0.3341, 0.5009, 0.0566], ["Si", 0.4993, 0.8325, 0.0568], ["Si", 0.4994, 0.3335, 0.0564], ["Si", 0.6656, 0.6659, 0.0567], ["Si", 0.8336, 0.9991, 0.0567], ["Si", 0.6659, 0.1669, 0.0572], ["Si", 0.833, 0.5008, 0.0562], ["Si", 0.0001, 0.8334, 0.0565], ["Si", 0.0008, 0.3351, 0.0569], ["C", 0.1667, 0.5, 0.0707], ["C", 0.3333, 0.8333, 0.0707], ["C", 0.1667, 1.0, 0.0707], ["C", 0.3333, 0.3333, 0.0707], ["C", 0.5, 0.6667, 0.0707], ["C", 0.5, 0.1667, 0.0707], ["C", 0.6667, 0.5, 0.0707], ["C", 0.8333, 0.8333, 0.0707], ["C", 0.6667, 1.0, 0.0707], ["C", 0.8333, 0.3333, 0.0707], ["C", 0.0, 0.6667, 0.0707], ["C", 0.0, 0.1667, 0.0707], ["Si", 0.1667, 0.5, 0.1134], ["Si", 0.3333, 0.8333, 0.1134], ["Si", 0.1667, 1.0, 0.1134], ["Si", 0.3333, 0.3333, 0.1134], ["Si", 0.5, 0.6667, 0.1134], ["Si", 0.5, 0.1667, 0.1134], ["Si", 0.6667, 0.5, 0.1134], ["Si", 0.8333, 0.8333, 0.1134], ["Si", 0.6667, 1.0, 0.1134], ["Si", 0.8333, 0.3333, 0.1134], ["Si", 0.0, 0.6667, 0.1134], ["Si", 0.0, 0.1667, 0.1134], ["C", 0.1667, 0.6667, 0.1276], ["C", 0.3333, 0.0, 0.1276], ["C", 0.1667, 0.1667, 0.1276], ["C", 0.3333, 0.5, 0.1276], ["C", 0.5, 0.8333, 0.1276], ["C", 0.5, 0.3333, 0.1276], ["C", 0.6667, 0.6667, 0.1276], ["C", 0.8333, 0.0, 0.1276], ["C", 0.6667, 0.1667, 0.1276], ["C", 0.8333, 0.5, 0.1276], ["C", 0.0, 0.8333, 0.1276], ["C", 0.0, 0.3333, 0.1276], ["Si", 0.1667, 0.6667, 0.1701], ["Si", 0.3333, 0.0, 0.1701], ["Si", 0.1667, 0.1667, 0.1701], ["Si", 0.3333, 0.5, 0.1701], ["Si", 0.5, 0.8333, 0.1701], ["Si", 0.5, 0.3333, 0.1701], ["Si", 0.6667, 0.6667, 0.1701], ["Si", 0.8333, 0.0, 0.1701], ["Si", 0.6667, 0.1667, 0.1701], ["Si", 0.8333, 0.5, 0.1701], ["Si", 0.0, 0.8333, 0.1701], ["Si", 0.0, 0.3333, 0.1701], ["C", 1.0, 0.5, 0.1841], ["C", 0.1667, 0.8333, 0.1841], ["C", 0.0, 0.0, 0.1841], ["C", 0.1667, 0.3333, 0.1841], ["C", 0.3333, 0.6667, 0.1841], ["C", 0.3333, 0.1667, 0.1841], ["C", 0.5, 0.5, 0.1841], ["C", 0.6667, 0.8333, 0.1841], ["C", 0.5, 1.0, 0.1841], ["C", 0.6667, 0.3333, 0.1841], ["C", 0.8333, 0.6667, 0.1841], ["C", 0.8333, 0.1667, 0.1841], ["Si", 1.0, 0.5, 0.2268], ["Si", 0.1667, 0.8333, 0.2268], ["Si", 0.0, 0.0, 0.2268], ["Si", 0.1667, 0.3333, 0.2268], ["Si", 0.3333, 0.6667, 0.2268], ["Si", 0.3333, 0.1667, 0.2268], ["Si", 0.5, 0.5, 0.2268], ["Si", 0.6667, 0.8333, 0.2268], ["Si", 0.5, 1.0, 0.2268], ["Si", 0.6667, 0.3333, 0.2268], ["Si", 0.8333, 0.6667, 0.2268], ["Si", 0.8333, 0.1667, 0.2268], ["C", 0.1667, 0.6667, 0.241], ["C", 0.3333, 0.0, 0.241], ["C", 0.1667, 0.1667, 0.241], ["C", 0.3333, 0.5, 0.241], ["C", 0.5, 0.8333, 0.241], ["C", 0.5, 0.3333, 0.241], ["C", 0.6667, 0.6667, 0.241], ["C", 0.8333, 0.0, 0.241], ["C", 0.6667, 0.1667, 0.241], ["C", 0.8333, 0.5, 0.241], ["C", 0.0, 0.8333, 0.241], ["C", 0.0, 0.3333, 0.241], ["H", 0.1667, 0.6667, 0.2651], ["H", 0.3333, 0.0, 0.2651], ["H", 0.1667, 0.1667, 0.2651], ["H", 0.3333, 0.5, 0.2651], ["H", 0.5, 0.8333, 0.2651], ["H", 0.5, 0.3333, 0.2651], ["H", 0.6667, 0.6667, 0.2651], ["H", 0.8333, 0.0, 0.2651], ["H", 0.6667, 0.1667, 0.2651], ["H", 0.8333, 0.5, 0.2651], ["H", 0.0, 0.8333, 0.2651], ["H", 0.0, 0.3333, 0.2651], ["O", 0.2807, 0.3471, 0.9097], ["O", 0.374, 0.86, 0.9109], ["Ti", 0.647, 0.4975, 0.6814], ["O", 0.9004, 0.6494, 0.8636], ["Ti", 0.8237, 0.8587, 0.6787], ["O", 0.9526, 0.387, 0.7779], ["O", 0.6479, 0.3204, 0.9634], ["O", 0.1888, 0.5091, 0.7401], ["O", 0.0697, 0.2229, 0.7017], ["O", 0.0631, 0.7807, 0.9194], ["O", 0.7765, 0.7716, 0.896], ["Ti", 0.8258, 0.1965, 0.7684], ["O", 0.9212, 0.8981, 0.8489], ["O", 0.011, 0.037, 0.8988], ["Ti", 0.156, 0.6824, 0.9366], ["O", 0.7487, 0.1, 0.8072], ["O", 0.9953, 0.4932, 0.6559], ["O", 0.4735, 0.7963, 0.7191], ["O", 0.3428, 0.4581, 0.708], ["Ti", 0.8209, 0.9703, 0.8844], ["O", 0.2369, 0.0352, 0.9007], ["O", 0.8116, 0.9598, 0.7101], ["Hf", 0.652, 0.7944, 0.7356], ["O", 0.2051, 0.8604, 0.8562], ["O", 0.6995, 0.4488, 0.7612], ["O", 0.3419, 0.1726, 0.6517], ["Hf", 0.958, 0.3113, 0.6812], ["O", 0.5161, 0.5832, 0.7529], ["O", 0.8111, 0.5265, 0.7042], ["Hf", 0.4069, 0.0178, 0.8789], ["O", 0.2601, 0.2445, 0.8415], ["Hf", 0.2557, 0.8684, 0.8099], ["Ti", 0.9001, 0.5562, 0.8304], ["Hf", 0.0419, 0.8638, 0.8779], ["O", 0.5419, 0.344, 0.7068], ["O", 0.6913, 0.9644, 0.9124], ["Ti", 0.324, 0.1655, 0.8094], ["O", 0.5905, 0.8957, 0.7693], ["Ti", 0.5212, 0.8601, 0.9331], ["O", 0.9233, 0.1123, 0.7555], ["Ti", 0.3014, 0.4975, 0.9325], ["O", 0.4805, 0.6652, 0.9203], ["Ti", 0.6573, 0.5833, 0.7788], ["O", 0.2729, 0.7689, 0.7694], ["O", 0.1966, 0.2009, 0.7518], ["Hf", 0.3088, 0.6366, 0.7006], ["O", 0.2233, 0.1001, 0.7004], ["O", 0.1529, 0.683, 0.7051], ["O", 0.6726, 0.6797, 0.6987], ["Ti", 0.1628, 0.9795, 0.9392], ["Hf", 0.1416, 0.2501, 0.8761], ["Hf", 0.3107, 0.4174, 0.7558], ["O", 0.982, 0.8575, 0.7063], ["O", 0.5737, 0.6809, 0.8111], ["Ti", 0.6964, 0.3457, 0.7295], ["O", 0.831, 0.3725, 0.8407], ["O", 0.1767, 0.5503, 0.9155], ["O", 0.4137, 0.3719, 0.794], ["Ti", 0.4502, 0.953, 0.7518], ["O", 0.522, 0.9875, 0.9634], ["O", 0.8262, 0.168, 0.6533], ["Ti", 0.3233, 0.0129, 0.68], ["O", 0.5237, 0.5387, 0.861], ["O", 0.1798, 0.3676, 0.9631], ["O", 0.6705, 0.3738, 0.6533], ["O", 0.0735, 0.6526, 0.8085], ["O", 0.8143, 0.673, 0.9634], ["Ti", 0.5954, 0.8726, 0.8127], ["O", 0.48, 0.4716, 0.6546], ["O", 0.3288, 0.1542, 0.9612], ["O", 0.8566, 0.3187, 0.7162], ["O", 0.0204, 0.5493, 0.9633], ["Hf", 0.6668, 0.6586, 0.9329], ["O", 0.4023, 0.0399, 0.7798], ["O", 0.6235, 0.474, 0.9149], ["O", 0.6484, 0.1632, 0.7494], ["Hf", 0.7172, 0.6993, 0.8496], ["O", 0.6801, 0.8425, 0.6528], ["Hf", 0.2817, 0.2904, 0.6809], ["O", 0.1649, 0.8501, 0.6558], ["O", 0.8374, 0.6785, 0.6542], ["O", 0.257, 0.5032, 0.7939], ["O", 0.6486, 0.8129, 0.9634], ["O", 0.1971, 0.8549, 0.9655], ["Ti", 0.7753, 0.1844, 0.8454], ["O", 0.3227, 0.68, 0.9632], ["O", 0.5047, 0.1852, 0.9076], ["O", 0.7788, 0.7553, 0.7644], ["Ti", 0.1398, 0.5603, 0.7764], ["O", 0.3887, 0.9903, 0.7153], ["O", 0.6833, 0.8809, 0.8508], ["Ti", 0.045, 0.0791, 0.7275], ["O", 0.465, 0.0076, 0.655], ["O", 0.428, 0.8458, 0.8243], ["Hf", 0.9955, 0.6973, 0.6878], ["O", 0.2017, 0.4385, 0.8569], ["O", 0.4054, 0.1031, 0.8356], ["Hf", 0.3683, 0.4734, 0.8317], ["O", 0.9174, 0.1718, 0.8679], ["O", 0.9789, 0.9903, 0.6531], ["O", 0.1663, 0.9972, 0.8031], ["O", 0.1561, 0.335, 0.6526], ["O", 0.3313, 0.6596, 0.656], ["O", 0.6148, 0.0901, 0.8651], ["Ti", 0.5161, 0.3091, 0.9343], ["O", 0.0268, 0.9968, 0.962], ["O", 0.4881, 0.4893, 0.9626], ["O", 0.7524, 0.5813, 0.8158]]}, "structure_after_r2scan": {"lattice_angstrom": [[9.228, 5.328, 0.0], [-9.228, 5.328, 0.0], [0.0, 0.0, 44.412]], "sites_fractional": [["Si", 0.9987, 0.4983, 0.6171], ["Si", 0.1675, 0.8343, 0.6173], ["Si", 0.998, 0.9994, 0.6166], ["Si", 0.1657, 0.3346, 0.6155], ["Si", 0.3353, 0.6654, 0.6196], ["Si", 0.3355, 0.166, 0.6146], ["Si", 0.496, 0.4935, 0.6173], ["Si", 0.6688, 0.8338, 0.6172], ["Si", 0.4964, 0.0017, 0.6185], ["Si", 0.667, 0.3379, 0.6168], ["Si", 0.834, 0.6664, 0.6161], ["Si", 0.8303, 0.1641, 0.6166], ["C", 0.1678, 0.6663, 0.6045], ["C", 0.3314, 0.9979, 0.6021], ["C", 0.1665, 0.167, 0.6029], ["C", 0.3336, 0.5006, 0.6031], ["C", 0.5, 0.8345, 0.6049], ["C", 0.5, 0.3326, 0.6015], ["C", 0.6643, 0.6632, 0.6036], ["C", 0.8328, 0.0003, 0.6021], ["C", 0.6646, 0.1674, 0.604], ["C", 0.8354, 0.5013, 0.6024], ["C", 0.0008, 0.8334, 0.6028], ["C", 0.9981, 0.3325, 0.6027], ["Si", 0.167, 0.6667, 0.5611], ["Si", 0.3329, 0.9991, 0.5601], ["Si", 0.1663, 0.1665, 0.5602], ["Si", 0.3338, 0.5005, 0.5606], ["Si", 0.4998, 0.8336, 0.5614], ["Si", 0.5003, 0.3335, 0.5599], ["Si", 0.6658, 0.6656, 0.5607], ["Si", 0.8331, 0.0, 0.5602], ["Si", 0.6658, 0.1665, 0.5609], ["Si", 0.8339, 0.5003, 0.5602], ["Si", 0.0003, 0.8332, 0.5604], ["Si", 0.9995, 0.3332, 0.5603], ["C", 0.1667, 0.5, 0.5463], ["C", 0.3333, 0.8333, 0.5463], ["C", 0.1667, 1.0, 0.5463], ["C", 0.3333, 0.3333, 0.5463], ["C", 0.5, 0.6667, 0.5463], ["C", 0.5, 0.1667, 0.5463], ["C", 0.6667, 0.5, 0.5463], ["C", 0.8333, 0.8333, 0.5463], ["C", 0.6667, 1.0, 0.5463], ["C", 0.8333, 0.3333, 0.5463], ["C", 0.0, 0.6667, 0.5463], ["C", 0.0, 0.1667, 0.5463], ["Si", 0.1667, 0.5, 0.5037], ["Si", 0.3333, 0.8333, 0.5037], ["Si", 0.1667, 1.0, 0.5037], ["Si", 0.3333, 0.3333, 0.5037], ["Si", 0.5, 0.6667, 0.5037], ["Si", 0.5, 0.1667, 0.5037], ["Si", 0.6667, 0.5, 0.5037], ["Si", 0.8333, 0.8333, 0.5037], ["Si", 0.6667, 1.0, 0.5037], ["Si", 0.8333, 0.3333, 0.5037], ["Si", 0.0, 0.6667, 0.5037], ["Si", 0.0, 0.1667, 0.5037], ["C", 0.1667, 0.6667, 0.4895], ["C", 0.3333, 0.0, 0.4895], ["C", 0.1667, 0.1667, 0.4895], ["C", 0.3333, 0.5, 0.4895], ["C", 0.5, 0.8333, 0.4895], ["C", 0.5, 0.3333, 0.4895], ["C", 0.6667, 0.6667, 0.4895], ["C", 0.8333, 0.0, 0.4895], ["C", 0.6667, 0.1667, 0.4895], ["C", 0.8333, 0.5, 0.4895], ["C", 0.0, 0.8333, 0.4895], ["C", 0.0, 0.3333, 0.4895], ["Si", 0.1667, 0.6667, 0.447], ["Si", 0.3333, 0.0, 0.447], ["Si", 0.1667, 0.1667, 0.447], ["Si", 0.3333, 0.5, 0.447], ["Si", 0.5, 0.8333, 0.447], ["Si", 0.5, 0.3333, 0.447], ["Si", 0.6667, 0.6667, 0.447], ["Si", 0.8333, 0.0, 0.447], ["Si", 0.6667, 0.1667, 0.447], ["Si", 0.8333, 0.5, 0.447], ["Si", 0.0, 0.8333, 0.447], ["Si", 0.0, 0.3333, 0.447], ["C", 1.0, 0.5, 0.4329], ["C", 0.1667, 0.8333, 0.4329], ["C", 0.0, 0.0, 0.4329], ["C", 0.1667, 0.3333, 0.4329], ["C", 0.3333, 0.6667, 0.4329], ["C", 0.3333, 0.1667, 0.4329], ["C", 0.5, 0.5, 0.4329], ["C", 0.6667, 0.8333, 0.4329], ["C", 0.5, 1.0, 0.4329], ["C", 0.6667, 0.3333, 0.4329], ["C", 0.8333, 0.6667, 0.4329], ["C", 0.8333, 0.1667, 0.4329], ["Si", 1.0, 0.5, 0.3903], ["Si", 0.1667, 0.8333, 0.3903], ["Si", 0.0, 0.0, 0.3903], ["Si", 0.1667, 0.3333, 0.3903], ["Si", 0.3333, 0.6667, 0.3903], ["Si", 0.3333, 0.1667, 0.3903], ["Si", 0.5, 0.5, 0.3903], ["Si", 0.6667, 0.8333, 0.3903], ["Si", 0.5, 1.0, 0.3903], ["Si", 0.6667, 0.3333, 0.3903], ["Si", 0.8333, 0.6667, 0.3903], ["Si", 0.8333, 0.1667, 0.3903], ["C", 0.1667, 0.6667, 0.3761], ["C", 0.3333, 0.0, 0.3761], ["C", 0.1667, 0.1667, 0.3761], ["C", 0.3333, 0.5, 0.3761], ["C", 0.5, 0.8333, 0.3761], ["C", 0.5, 0.3333, 0.3761], ["C", 0.6667, 0.6667, 0.3761], ["C", 0.8333, 0.0, 0.3761], ["C", 0.6667, 0.1667, 0.3761], ["C", 0.8333, 0.5, 0.3761], ["C", 0.0, 0.8333, 0.3761], ["C", 0.0, 0.3333, 0.3761], ["H", 0.1667, 0.6667, 0.352], ["H", 0.3333, 0.0, 0.352], ["H", 0.1667, 0.1667, 0.352], ["H", 0.3333, 0.5, 0.352], ["H", 0.5, 0.8333, 0.352], ["H", 0.5, 0.3333, 0.352], ["H", 0.6667, 0.6667, 0.352], ["H", 0.8333, 0.0, 0.352], ["H", 0.6667, 0.1667, 0.352], ["H", 0.8333, 0.5, 0.352], ["H", 0.0, 0.8333, 0.352], ["H", 0.0, 0.3333, 0.352], ["Si", 0.0021, 0.5087, 0.9989], ["Si", 0.1711, 0.8364, 0.0015], ["Si", 0.0057, 0.9985, 0.9996], ["Si", 0.1708, 0.338, 0.999], ["Si", 0.3329, 0.6693, 0.0006], ["Si", 0.3323, 0.1634, 0.9983], ["Si", 0.4968, 0.4976, 0.0], ["Si", 0.661, 0.8249, 0.0003], ["Si", 0.5036, 0.9955, 0.9992], ["Si", 0.6628, 0.3331, 0.9991], ["Si", 0.8307, 0.6662, 0.9993], ["Si", 0.8336, 0.167, 0.0065], ["C", 0.1676, 0.6684, 0.0151], ["C", 0.3388, 0.0024, 0.014], ["C", 0.1679, 0.1684, 0.0132], ["C", 0.3336, 0.5024, 0.0144], ["C", 0.5003, 0.8317, 0.0152], ["C", 0.4966, 0.3309, 0.0138], ["C", 0.665, 0.6633, 0.0149], ["C", 0.834, 0.9978, 0.0122], ["C", 0.6668, 0.167, 0.0138], ["C", 0.8319, 0.499, 0.0131], ["C", 0.0002, 0.8317, 0.0144], ["C", 0.0009, 0.3366, 0.0126], ["Si", 0.1667, 0.6672, 0.0569], ["Si", 0.3347, 0.0007, 0.0564], ["Si", 0.1679, 0.1672, 0.056], ["Si", 0.334, 0.5006, 0.0566], ["Si", 0.4992, 0.8321, 0.0569], ["Si", 0.4989, 0.3328, 0.0562], ["Si", 0.6656, 0.6653, 0.0567], ["Si", 0.8334, 0.9989, 0.0568], ["Si", 0.666, 0.1668, 0.0571], ["Si", 0.833, 0.5002, 0.056], ["Si", 0.0, 0.8327, 0.0566], ["Si", 0.0005, 0.3346, 0.0568], ["C", 0.1667, 0.5, 0.0707], ["C", 0.3333, 0.8333, 0.0707], ["C", 0.1667, 1.0, 0.0707], ["C", 0.3333, 0.3333, 0.0707], ["C", 0.5, 0.6667, 0.0707], ["C", 0.5, 0.1667, 0.0707], ["C", 0.6667, 0.5, 0.0707], ["C", 0.8333, 0.8333, 0.0707], ["C", 0.6667, 1.0, 0.0707], ["C", 0.8333, 0.3333, 0.0707], ["C", 0.0, 0.6667, 0.0707], ["C", 0.0, 0.1667, 0.0707], ["Si", 0.1667, 0.5, 0.1134], ["Si", 0.3333, 0.8333, 0.1134], ["Si", 0.1667, 1.0, 0.1134], ["Si", 0.3333, 0.3333, 0.1134], ["Si", 0.5, 0.6667, 0.1134], ["Si", 0.5, 0.1667, 0.1134], ["Si", 0.6667, 0.5, 0.1134], ["Si", 0.8333, 0.8333, 0.1134], ["Si", 0.6667, 1.0, 0.1134], ["Si", 0.8333, 0.3333, 0.1134], ["Si", 0.0, 0.6667, 0.1134], ["Si", 0.0, 0.1667, 0.1134], ["C", 0.1667, 0.6667, 0.1276], ["C", 0.3333, 0.0, 0.1276], ["C", 0.1667, 0.1667, 0.1276], ["C", 0.3333, 0.5, 0.1276], ["C", 0.5, 0.8333, 0.1276], ["C", 0.5, 0.3333, 0.1276], ["C", 0.6667, 0.6667, 0.1276], ["C", 0.8333, 0.0, 0.1276], ["C", 0.6667, 0.1667, 0.1276], ["C", 0.8333, 0.5, 0.1276], ["C", 0.0, 0.8333, 0.1276], ["C", 0.0, 0.3333, 0.1276], ["Si", 0.1667, 0.6667, 0.1701], ["Si", 0.3333, 0.0, 0.1701], ["Si", 0.1667, 0.1667, 0.1701], ["Si", 0.3333, 0.5, 0.1701], ["Si", 0.5, 0.8333, 0.1701], ["Si", 0.5, 0.3333, 0.1701], ["Si", 0.6667, 0.6667, 0.1701], ["Si", 0.8333, 0.0, 0.1701], ["Si", 0.6667, 0.1667, 0.1701], ["Si", 0.8333, 0.5, 0.1701], ["Si", 0.0, 0.8333, 0.1701], ["Si", 0.0, 0.3333, 0.1701], ["C", 1.0, 0.5, 0.1841], ["C", 0.1667, 0.8333, 0.1841], ["C", 0.0, 0.0, 0.1841], ["C", 0.1667, 0.3333, 0.1841], ["C", 0.3333, 0.6667, 0.1841], ["C", 0.3333, 0.1667, 0.1841], ["C", 0.5, 0.5, 0.1841], ["C", 0.6667, 0.8333, 0.1841], ["C", 0.5, 1.0, 0.1841], ["C", 0.6667, 0.3333, 0.1841], ["C", 0.8333, 0.6667, 0.1841], ["C", 0.8333, 0.1667, 0.1841], ["Si", 1.0, 0.5, 0.2268], ["Si", 0.1667, 0.8333, 0.2268], ["Si", 0.0, 0.0, 0.2268], ["Si", 0.1667, 0.3333, 0.2268], ["Si", 0.3333, 0.6667, 0.2268], ["Si", 0.3333, 0.1667, 0.2268], ["Si", 0.5, 0.5, 0.2268], ["Si", 0.6667, 0.8333, 0.2268], ["Si", 0.5, 1.0, 0.2268], ["Si", 0.6667, 0.3333, 0.2268], ["Si", 0.8333, 0.6667, 0.2268], ["Si", 0.8333, 0.1667, 0.2268], ["C", 0.1667, 0.6667, 0.241], ["C", 0.3333, 0.0, 0.241], ["C", 0.1667, 0.1667, 0.241], ["C", 0.3333, 0.5, 0.241], ["C", 0.5, 0.8333, 0.241], ["C", 0.5, 0.3333, 0.241], ["C", 0.6667, 0.6667, 0.241], ["C", 0.8333, 0.0, 0.241], ["C", 0.6667, 0.1667, 0.241], ["C", 0.8333, 0.5, 0.241], ["C", 0.0, 0.8333, 0.241], ["C", 0.0, 0.3333, 0.241], ["H", 0.1667, 0.6667, 0.2651], ["H", 0.3333, 0.0, 0.2651], ["H", 0.1667, 0.1667, 0.2651], ["H", 0.3333, 0.5, 0.2651], ["H", 0.5, 0.8333, 0.2651], ["H", 0.5, 0.3333, 0.2651], ["H", 0.6667, 0.6667, 0.2651], ["H", 0.8333, 0.0, 0.2651], ["H", 0.6667, 0.1667, 0.2651], ["H", 0.8333, 0.5, 0.2651], ["H", 0.0, 0.8333, 0.2651], ["H", 0.0, 0.3333, 0.2651], ["O", 0.3029, 0.3239, 0.914], ["O", 0.3839, 0.8555, 0.9116], ["Ti", 0.6484, 0.486, 0.681], ["O", 0.9192, 0.6341, 0.863], ["Ti", 0.8389, 0.8478, 0.6776], ["O", 0.966, 0.3775, 0.7781], ["O", 0.6393, 0.3163, 0.9633], ["O", 0.2149, 0.4982, 0.7419], ["O", 0.0782, 0.219, 0.7015], ["O", 0.0764, 0.7759, 0.9182], ["O", 0.775, 0.7473, 0.8951], ["Ti", 0.8365, 0.187, 0.7683], ["O", 0.9499, 0.8939, 0.8514], ["O", 0.018, 0.0006, 0.907], ["Ti", 0.1644, 0.6744, 0.9372], ["O", 0.7743, 0.0967, 0.8086], ["O", 0.9937, 0.4899, 0.6546], ["O", 0.4859, 0.7851, 0.7198], ["O", 0.3627, 0.4484, 0.7088], ["Ti", 0.8282, 0.9453, 0.8877], ["O", 0.2478, 0.0387, 0.8952], ["O", 0.8318, 0.9484, 0.7104], ["Hf", 0.6692, 0.7847, 0.7349], ["O", 0.2369, 0.8383, 0.8571], ["O", 0.7173, 0.4351, 0.7602], ["O", 0.3407, 0.1642, 0.6516], ["Hf", 0.9696, 0.3118, 0.6804], ["O", 0.543, 0.577, 0.7561], ["O", 0.8147, 0.5129, 0.7028], ["Hf", 0.4292, 0.0142, 0.8793], ["O", 0.2788, 0.2109, 0.8437], ["Hf", 0.2865, 0.8488, 0.8104], ["Ti", 0.9234, 0.535, 0.8307], ["Hf", 0.071, 0.8435, 0.8757], ["O", 0.5476, 0.3303, 0.7065], ["O", 0.6965, 0.9448, 0.9141], ["Ti", 0.3392, 0.1378, 0.8094], ["O", 0.6188, 0.8975, 0.768], ["Ti", 0.5241, 0.8502, 0.9347], ["O", 0.9334, 0.106, 0.7553], ["Ti", 0.3081, 0.4826, 0.9327], ["O", 0.4805, 0.6543, 0.9204], ["Ti", 0.7049, 0.5919, 0.7768], ["O", 0.2893, 0.7486, 0.77], ["O", 0.2034, 0.1924, 0.7516], ["Hf", 0.324, 0.6228, 0.7007], ["O", 0.2294, 0.0937, 0.7009], ["O", 0.1482, 0.6381, 0.7041], ["O", 0.6763, 0.6684, 0.6982], ["Ti", 0.1491, 0.9743, 0.9371], ["Hf", 0.1637, 0.2009, 0.8808], ["Hf", 0.335, 0.4056, 0.7572], ["O", 0.993, 0.8372, 0.7028], ["O", 0.6696, 0.7238, 0.8064], ["Ti", 0.7056, 0.3339, 0.7279], ["O", 0.8714, 0.3564, 0.8435], ["O", 0.1866, 0.5428, 0.9163], ["O", 0.4119, 0.3378, 0.7945], ["Ti", 0.4722, 0.9459, 0.7501], ["O", 0.5271, 0.9838, 0.9636], ["O", 0.8329, 0.168, 0.6535], ["Ti", 0.3264, 0.0027, 0.6797], ["O", 0.5419, 0.541, 0.8535], ["O", 0.1794, 0.3619, 0.9632], ["O", 0.671, 0.366, 0.6527], ["O", 0.0989, 0.635, 0.811], ["O", 0.8164, 0.6673, 0.9633], ["Ti", 0.6376, 0.8795, 0.8115], ["O", 0.482, 0.4657, 0.6543], ["O", 0.3223, 0.1476, 0.9607], ["O", 0.8678, 0.3105, 0.7162], ["O", 0.0239, 0.542, 0.9629], ["Hf", 0.6674, 0.6489, 0.9331], ["O", 0.4158, 0.0219, 0.7791], ["O", 0.615, 0.4639, 0.9145], ["O", 0.6566, 0.1468, 0.7475], ["Hf", 0.7465, 0.6937, 0.8473], ["O", 0.6912, 0.8374, 0.6532], ["Hf", 0.2857, 0.2831, 0.6805], ["O", 0.172, 0.84, 0.6554], ["O", 0.8418, 0.6704, 0.6537], ["O", 0.2728, 0.4825, 0.7963], ["O", 0.6465, 0.8025, 0.9642], ["O", 0.1882, 0.85, 0.9649], ["Ti", 0.8065, 0.1667, 0.8489], ["O", 0.3285, 0.6807, 0.9634], ["O", 0.513, 0.1777, 0.9086], ["O", 0.82, 0.7477, 0.7572], ["Ti", 0.1584, 0.5439, 0.7772], ["O", 0.3872, 0.9678, 0.7145], ["O", 0.7118, 0.8842, 0.8522], ["Ti", 0.0563, 0.0734, 0.7266], ["O", 0.4706, 0.0065, 0.6549], ["O", 0.4601, 0.8274, 0.8225], ["Hf", 0.0033, 0.6737, 0.6858], ["O", 0.21, 0.3894, 0.8628], ["O", 0.4297, 0.0786, 0.8347], ["Hf", 0.359, 0.4276, 0.8331], ["O", 0.9423, 0.1443, 0.8725], ["O", 0.9885, 0.9895, 0.653], ["O", 0.182, 0.9681, 0.8051], ["O", 0.1622, 0.3363, 0.6529], ["O", 0.3386, 0.6556, 0.6562], ["O", 0.642, 0.0899, 0.8676], ["Ti", 0.5054, 0.2986, 0.9337], ["O", 0.0253, 0.9911, 0.9634], ["O", 0.4854, 0.4881, 0.963], ["O", 0.7822, 0.5656, 0.8144]]}, "definitions": "The barrier for holes is the channel's valence edge less the insulator's, and that for electrons is the insulator's conduction edge less the channel's. By our own rule, the glass's valence edge passes over one filled level for every 20 anions, which in oxides usually puts it 0.2 to 0.7 eV under the highest, and with nitrogen can put it further. Its conduction edge passes over up to as many empty levels that are spread over fewer than ten atoms.", "run_times": ["r²SCAN and HSE06 on the channel's crystal (8 atoms): 8 s on 16 vCPUs (Intel Xeon).", "melt, quench and vibrations of the glass with PET-MAD, 6 runs (105 atoms): 894 to 1,101 s each on 4 vCPUs (Intel Xeon).", "r²SCAN relaxation of the glass in the DFT code, 6 runs (105 atoms): 194 to 494 s each on 16 vCPUs (AMD EPYC).", "levels of the glass in the DFT code, once with HSE06 and twice with dielectric-dependent PBE0, 6 runs (105 atoms): 345 to 821 s each on 16 vCPUs (AMD EPYC, Intel Xeon).", "melt and quench of the insulator on the channel with PET-MAD, 10 runs (276 atoms): 770 to 1,872 s each on 16 vCPUs (AMD EPYC, Intel Xeon).", "r²SCAN relaxation of the stack in the DFT code, 10 runs (372 atoms): 232 to 627 s each on 16 vCPUs (AMD EPYC, Intel Xeon)."]}